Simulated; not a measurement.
{"formula": "FeTaO4", "space_group": "Pna2_1", "property": "relaxed structure and formation energy", "method": {"name": "r²SCAN+U (U = 2.5 eV on Fe)", "program": "dft", "known_error": "On oxides and halides with a U in our tests, it missed measured formation enthalpies by 0.03 eV per atom and volumes by 1% on average. Its competing phases and elements may have used any of our builds. Put on one zero, their energies agreed within 0.13 meV per atom in nine of ten, but about one magnetic run in fifty ended in another state."}, "notes": ["A learned potential took the relaxation's first steps, and DFT finished it. No distortion of lower symmetry was looked for, except any that an order of spins or orbitals brings, so the crystal may be unstable against one.", "The values with spin–orbit coupling rest on a further run, with no atom moved and the spins started along c. All the others leave it out.", "The hull is built from a list of measured and predicted phases of these elements, in the same method. Most of those were relaxed by a learned potential and then loosely by DFT, which in a few left the potential's cell as it was.", "The energies of the metals with a U, and of O₂, F₂ and Cl₂, each have a shift that is fitted to measured formation enthalpies.", "A label such as O1 counts that element's sites, in the structure's order.", "The formation energy is relative to Fe's fitted energy, bcc Ta and O₂'s fitted energy.", "In our tests on oxides, the gap in r²SCAN with a U missed measured ones by 0.5 eV on average, and was about as often too wide as too narrow.", "r²SCAN+U can choose the wrong magnetic order, or give one to a crystal that really has none."], "values": {"formation_energy_eV_per_atom": -2.576, "energy_above_hull_meV_per_atom": 16, "band_gap_eV": 2.75, "gap_is_direct": false, "least_direct_gap_eV": 2.84, "density_g_per_cm3": 7.6, "volume_Å3_per_atom": 10.95, "magnetic_order": "antiferromagnetic", "kind_of_order_is_decided_in_this_method": true, "net_moment_μB_per_formula_unit": 0.0, "formation_energy_with_spin_orbit_eV_per_atom": -2.573, "band_gap_with_spin_orbit_eV": 2.75, "dimensions_of_bonding": 3, "is_polar": true, "nearest_neighbours_Å": {"Ta–O": 1.91, "Fe–O": 1.92}, "neighbours": {"Fe": "6 O at 1.92 to 2.15 Å [FeO₆ octahedron, uneven bonds, angles 78 to 104°]", "Ta": "6 O at 1.91 to 2.11 Å [TaO₆ octahedron, uneven bonds, angles 80 to 102°]", "O1": "2 Ta at 1.94 and 2.11 Å and 1 Fe at 2.07 Å", "O2": "2 Ta at 1.93 and 2.05 Å and 1 Fe at 2.15 Å", "O3": "1 Ta at 1.91 Å and 2 Fe at 1.96 and 2.12 Å", "O4": "2 Fe at 1.92 and 1.98 Å and 1 Ta at 2.02 Å"}, "shortest_distances_of_other_pairs_Å": {"Fe–Ta": 3.08, "Fe–Fe": 3.48, "Ta–Ta": 3.59}, "lowest_mixture_of_other_formulas": [{"formula": "Ta2O5", "space_group": "C2/c", "share_of_atoms": 0.583, "formation_energy_eV_per_atom": -3.196, "structure_is_by_analogy": true}, {"formula": "Fe2O3", "space_group": "R-3c", "share_of_atoms": 0.417, "formation_energy_eV_per_atom": -1.703, "structure_is_from": "the Materials Project"}], "energy_above_that_mixture_meV_per_atom": -2}, "structure": {"cell": {"a": 5.614, "b": 9.306, "c": 5.03}, "sites": [["Fe", "4a", 0.0749, 0.1212, 0], ["Ta", "4a", 0.087, 0.6272, 0.0189], ["O", "4a", 0.1285, 0.24, 0.342], ["O", "4a", 0.1303, 0.5094, 0.6776], ["O", "4a", 0.1383, 0.739, 0.3328], ["O", "4a", 0.1373, 0.0128, 0.6689]], "relaxed_in": "r²SCAN+U (U = 2.5 eV on Fe)", "before_relaxation": {"source": "a calculated one from the Alexandria database", "space_group": "Pna2_1", "cell": {"a": 5.67, "b": 9.382, "c": 5.099}, "sites": [["Fe", "4a", 0.0807, 0.1217, 0], ["Ta", "4a", 0.0894, 0.6266, 0.0146], ["O", "4a", 0.1273, 0.2401, 0.3351], ["O", "4a", 0.131, 0.5101, 0.6696], ["O", "4a", 0.1345, 0.7387, 0.3258], ["O", "4a", 0.1391, 0.0135, 0.6608]]}}, "notes_on_the_results": {"notes": ["Through its 6 O, Fe shares edges with 2 Ta, and corners with 4 Fe (Fe–O–Fe 126 to 130°) and 4 Ta. Through its 6 O, Ta shares edges with 2 Fe, and corners with 4 Fe and 4 Ta (Ta–O–Ta 126 to 128°).", "The crystal lies 16 meV per atom above another structure of this formula, one from the Materials Project in space group P2/c. That structure has a formation energy of −2.592 eV per atom and 10.9 Å³ per atom, and is listed with 12 atoms in its primitive cell. On its own mesh of k-points, that structure's gap is 2.8 eV in r²SCAN+U (a full calculation may find another magnetic order, and a gap that differs by about 1 eV).", "Occupations of the d shells' natural orbitals, out of 1 for each spin, with U = 2.5 eV on Fe: Fe, majority 1.00 × 2, 0.99 × 3 and minority 0.26, 0.23, 0.11, 0.09 × 2.", "The band gap is indirect, from the zone-boundary point k = (0.5, 0.5, 0.5) to a point near k = (0, 0.12, 0.43). The least direct gap lies at the zone-boundary point k = (0.5, 0.5, 0.5). Here k is in the reciprocal axes of the conventional cell."]}, "run_times": {"relaxation_and_ground_state": ["The learned potential PET-OMat, first guess at the structure, which DFT may not use (24 atoms): 13 s on 4 vCPUs (AMD EPYC).", "r²SCAN+U single point, 7 runs (24 atoms, spin-polarised): from 20 s (24 k-points, light settings) to 41 s (36 k-points) on 4 vCPUs (Intel Xeon), summing to 3.0 min.", "r²SCAN+U single point, 10 runs (spin-polarised): from 12 s (24 atoms, 24 k-points, light settings) to 36 s (24 atoms, 150 k-points) on 16 vCPUs (Intel Xeon), summing to 3.9 min.", "r²SCAN+U relaxation, 2 runs (24 atoms, 36 k-points, spin-polarised): 28 s (5 steps) and 30 s (7 steps) on 16 vCPUs (Intel Xeon).", "r²SCAN+U single point (24 atoms, 24 k-points, light settings): 20 s on 4 vCPUs (Intel Xeon).", "r²SCAN+U single point with band energies, 4 runs (24 atoms, spin-polarised): from 17 s (24 k-points, bands at 18 k-points) to 83 s (150 k-points, bands at 90 k-points) on 16 vCPUs (Intel Xeon), summing to 3.3 min.", "r²SCAN+U+SOC single point with band energies (24 atoms, 24 k-points, bands at 18 k-points): 55 s on 16 vCPUs (Intel Xeon).", "Together these used 2.6 vCPU-hours."]}}